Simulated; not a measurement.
{"fragment": "SiOC(CH3)(CHC(CH3)(O))", "formula": "SiC5H7O2", "face": "Rh(211)", "about": "Part of a network of reactions for the thermal atomic layer deposition of Rh on itself. The slab was cut from the crystal at rev-vdW-DF2's lattice (a = 3.811 Å), and is 8.4 Å thick, with its lowest 50% of atoms held. It has (111) terraces three atoms wide, between (100) steps. In rev-vdW-DF2's tests of this slab with Cl, CO and an adatom, a finer k-mesh than the energies' moved an energy of adsorption by up to 0.02 eV (1.3%), a wider cell (where the site was the same) by 0.006 eV (0.4%), and more held layers by 0.03 eV (1.7%), where the percentages are of those energies' mean size. The clean slab has no moment in rev-vdW-DF2, but r²SCAN+rVV10 has a magnetic state that is 2 meV an atom lower, which isn't used.", "method": "Plane-wave PAW DFT. rev-vdW-DF2 made the structures and vibrations, from starts that learned potentials proposed, and r²SCAN+rVV10, optB88-vdW and RPBE are single points on those structures. optB88-vdW is close kin to rev-vdW-DF2, so their agreement shows little, and RPBE has no dispersion, so it binds large fragments too weakly. A star marks what is adsorbed. Each fragment is alone in its cell on a clean face, where a film that grows is crowded and rough. Energies are electronic, with no zero-point energy unless they say so. The slab is Rh72, with its lowest 36 atoms held, in a cell of 1.07 nm² by 25 Å, with a dipole correction. Its k-mesh is 2×2 shifted for structures and 3×3 for energies, which are extrapolated from a Gaussian smearing of 0.2 eV. Each energy had a search for lower electronic states. rev-vdW-DF2's also tested for a magnet, and the other methods have spin only where it found one. Free molecules and solids were relaxed in rev-vdW-DF2 too, in cells and meshes of their own, and each method has one cutoff for them and the slab. Atoms count as bonded within 1.22 times the sum of their covalent radii plus 0.1 Å, and hollows of different stacking aren't told apart. Wavenumbers are with the slab held still, so by the reduced mass the stretch of a bond to one of its atoms is too low, by up to about half where that atom is much the lighter.", "search": "The learned potential PET-MAD relaxed 112 starts, which were made by docking it at random sites. It then tried 96 changes to the lowest. Another learned potential relaxed 144 more starts. DFT relaxed 5 of the proposed structures.", "known_errors": ["Against 9 binding energies of H, O and small molecules on Ru, Rh and Ir, derived from measurements, the mean absolute error was 0.33 eV (29% of the mean size) in rev-vdW-DF2, 0.49 (43%) in r²SCAN+rVV10, 0.33 (29%) in optB88-vdW and 0.29 (25%) in RPBE. In rev-vdW-DF2, all of them were too strong. RPBE's error is mostly that of NH₃ and two alkanes, which it binds too weakly or not at all. In rev-vdW-DF2, 7 differences between them of over 0.2 eV (0.61 on average) were 25% off, and 100% had the right sign. So rev-vdW-DF2 missed our pass mark (0.2 eV and 25%, with differences under 50% off and 85% right in sign). Trends between faces are barely tested. No measured case had a halogen, a precursor or a large ligand, or was on Mo or a compound.", "A random 75 early fragments were searched again, about three times as hard and from another seed. In rev-vdW-DF2 that found a state over 0.1 eV lower (3% of a mean formation energy) in 6 of them, by at most 0.8 eV. The larger ones among them had had about 50 to 65 starts on PET-MAD, where later ones have 112."], "first_starts_that_became_something_else_on_PET-MAD": {"cyclo[C(CH3)(CHC(CH3)(O))OSi]*": 22, "cyclo[C(CH3)CHC(CH3)OSiO]*": 8, "acac* + Si*": 3, "[CH3][C]1[CH][C]2([CH3])[O][Si]2[O]1*": 1, "others": 1}, "formation_energy_eV": {"reaction": "5 CH4(g) + 2 H2O(g) + SiH4(g) → SiOC(CH3)(CHC(CH3)(O))* + 10.5 H2(g)", "rev-vdW-DF2": 0.82, "r²SCAN+rVV10": 0.94, "optB88-vdW": 0.88, "RPBE": 3.64, "range": "2.82 eV, 180% of their mean size (0.12 eV without RPBE)", "signs": "agree"}, "in_rev-vdW-DF2": {"bonded": "C to 1 Rh (×3); O to 1 Rh; Si to 5 Rh", "bonds_to_the_slab_Å": {"C5–Rh(s)": [2.22], "O6–Rh(s)": [2.04], "C7–Rh(s)": [2.25], "C9–Rh(s)": [2.14], "Si15–Rh(s)": [2.35, 2.37, 2.42, 2.44, 2.74]}, "own_bonds_Å": {"C1–C5": 1.51, "C5–O6": 1.32, "C5–C7": 1.45, "C7–C9": 1.48, "C9–C10": 1.52, "C9–O14": 1.43, "O14–Si15": 1.68}, "bader_charge_e": 0.3, "bader_charges_e": {"C1": 0.03, "C5": 0.61, "O6": -1.01, "C7": -0.1, "C9": 0.38, "C10": 0.02, "O14": -1.3, "Si15": 1.46}, "work_function_eV": {"clean": 5.15, "with_it": 4.76}, "d_band_centre_of_the_bonded_atoms_when_clean_eV": -1.71, "largest_move_of_a_slab_atom_Å": 0.22, "wavenumbers_cm-1": "88 98 113 134 180 189 211 236 245 258 272 283 308 362 406 452 470 565 588 755 785 838 873 928 975 986 1000 1042 1159 1183 1272 1335 1345 1358 1406 1409 1418 1428 2902 2927 2951 2995 3032 3049 3051", "poses_and_their_eV_above_it_on_the_structures_mesh": [["C to 1 Rh (×3); O to 1 Rh; Si to 5 Rh", 0.0], ["C to 1 Rh (×3); O to 2 Rh; Si to 5 Rh", 0.05], ["C to 1 Rh (×3); O to 2 Rh; Si to 5 Rh", 0.08], ["C to 1 Rh (×3); O to 1 Rh; Si to 5 Rh", 0.2]], "structure_Å": "C1 0.00 0.00 3.03; H2 0.69 0.77 2.65; H3 0.52 -0.96 3.11; H4 -0.32 0.31 4.04; C5 -1.21 -0.09 2.15; O6 -1.83 1.05 1.91; C7 -1.84 -1.37 1.88; H8 -1.34 -2.26 2.26; C9 -3.29 -1.55 1.61; C10 -4.29 -0.63 2.27; H11 -4.01 0.43 2.24; H12 -4.39 -0.94 3.32; H13 -5.29 -0.75 1.80; O14 -3.72 -2.89 1.86; Si15 -4.54 -3.50 0.53; Rh(s) -0.64 -0.72 0.09; Rh(s) -2.65 1.18 0.05; Rh(s) -3.08 -1.43 -0.52; Rh(s) -3.31 -4.03 -1.41; Rh(s) -5.46 -2.29 -1.36; Rh(s) -6.86 -4.06 0.05; Rh(s) -4.78 -5.80 0.03"}, "run_times": ["a search for a fragment's poses with the learned potential PET-MAD (87 atoms): 714 s on 16 vCPUs (Intel Xeon).", "relaxations with a learned potential, and not DFT (87 atoms): 26 s on one shared H100.", "rev-vdW-DF2 relaxation of a slab, 6 runs (72 to 87 atoms): 34 to 179 s each on 16 vCPUs (AMD EPYC, Intel Xeon).", "rev-vdW-DF2 single point on a slab, with a search for lower electronic states, 4 runs (72 to 87 atoms): 25 to 771 s each on 16 vCPUs (AMD EPYC, Intel Xeon).", "r²SCAN+rVV10 single point on a slab, with a search for lower electronic states, 2 runs (72 to 87 atoms): 122 to 409 s each on 16 vCPUs (AMD EPYC, Intel Xeon).", "optB88-vdW single point on a slab, with a search for lower electronic states, 2 runs (72 to 87 atoms): 38 to 93 s each on 16 vCPUs (AMD EPYC, Intel Xeon).", "RPBE single point on a slab, with a search for lower electronic states, 2 runs (72 to 87 atoms): 29 to 59 s each on 16 vCPUs (AMD EPYC).", "rev-vdW-DF2 force constants of an adsorbate by finite differences in the DFT code, 3 runs (87 atoms): 651 to 2,298 s each on 16 vCPUs (AMD EPYC, Intel Xeon)."]}